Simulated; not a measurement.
{"formula": "Ti3Pd12Al", "space_group": "P4/mmm", "property": "orbital make-up of the electronic states", "method": {"name": "r²SCAN, with Löwdin's projections of the states", "program": "our DFT code", "known_error": "In our tests on 61 crystals, our DFT code and VASP agreed within 0.05 eV on a centre and 1 point on a share nine times in ten, but another choice of orbitals often changes a share by 10 to 60% of itself, and typically moves a centre by 0.1 eV, or by 0.3 for an early metal's d and 0.7 for a metal's p."}, "notes": ["Our DFT code projects the states on free atoms' orbitals, made orthogonal by Löwdin's method, and our own script averages over energy, so counts and shares are approximate.", "A shell's centre is the mean energy of the middle 80% of its filled states, over all its element's atoms, and its marks are the means around their 10% and 90% points. Its count includes its share of the bonds, so a formally empty shell has one too.", "Energies are from the Fermi level, and states are counted down to −12 eV, or −17 for Ti 3d and Al 3p. A shell may have gaps between its marks, so its centre is a mean and needn't be a level. Weight in a distant band can pull a mark far out, and the centre too.", "Densities of states are of both spins, and are converged to about 5%, except beside narrow peaks and in dips. Those at the Fermi level are averaged over about 0.1 eV, so beside a steep edge they take in its tail.", "The rest of the states lies in shells that aren't named, such as most elements' outer s, or in no orbital, as between the atoms. Most metals' empty p shells aren't projected on, so their neighbours' counts and shares take in part of that weight."], "structure": {"cell": {"a": 3.89, "c": 15.539}, "sites": [["Ti", "1a", 0, 0, 0], ["Ti", "2g", 0, 0, 0.2547], ["Pd", "1c", 0.5, 0.5, 0], ["Pd", "1d", 0.5, 0.5, 0.5], ["Pd", "2h", 0.5, 0.5, 0.2495], ["Pd", "4i", 0, 0.5, 0.1246], ["Pd", "4i", 0, 0.5, 0.3743], ["Al", "1b", 0, 0, 0.5]], "relaxed_in": "r²SCAN", "starting_structure": "a calculated one from the Alexandria database"}, "values": {"filled_shells": {"Ti 3d": {"electrons_per_atom": 2.6, "centre_eV": -2.64, "lower_mark_eV": -5.1, "upper_mark_eV": -0.6}, "Pd 4d": {"electrons_per_atom": 9.3, "centre_eV": -3.19, "lower_mark_eV": -5.1, "upper_mark_eV": -1.2}, "Al 3p": {"electrons_per_atom": 1.9, "centre_eV": -4.03, "lower_mark_eV": -6.0, "upper_mark_eV": -1.2}}, "states_at_the_fermi_level_per_eV_per_atom": 0.17, "mean_states_per_eV_per_atom_in_ranges_from_the_fermi_level": {"−1.5 to 0 eV": 0.85, "−0.3 to 0 eV": 0.36, "0 to 0.3 eV": 0.11, "0 to 1.5 eV": 0.96}, "shares_at_the_fermi_level_percent": {"Ti 3d": 35, "Pd 4d": 31, "Al 3p": 5, "the rest": 29}, "states_at_the_fermi_level_per_eV_per_atom_of_its_element": {"Ti 3d": 0.31, "Pd 4d": 0.068, "Al 3p": 0.14}}, "ground_state": {"method": "r²SCAN", "program": "our DFT code", "energy_above_hull_meV_per_atom": 0, "magnetic_order": "none"}, "notes_on_the_results": {"notes": ["Within 1.5 eV of the Fermi level the density of states, per eV and atom and averaged over about 0.1 eV, is highest (1.93) at +0.90 eV. Within 1.5 eV of the Fermi level it is lowest (0.081) at +0.30 eV."]}, "run_times": {"this_property": ["Our DFT code, r²SCAN single point with density of states (16 atoms, 243 k-points, 1,445-point k-mesh for the density of states): 28 s on 16 vCPUs (AMD EPYC)."]}}